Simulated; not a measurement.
{"formula": "YCuS2", "space_group": "P2_12_12_1", "property": "piezoelectric response", "method": {"name": "r²SCAN, from the Berry phases and stresses of strained cells, the Born charges and the vibrations at Γ, at 0 K", "program": "dft", "known_error": "In our tests of r²SCAN on three crystals like wurtzite, d₃₃ was 2 to 20% from the measured one, and a soft crystal's coefficients, or those whose electrons' and atoms' parts largely cancel, can be much further off."}, "notes": ["The coefficients are the independent ones of one domain, in Voigt's notation, with x along a and y in the plane of a and b. e is for a held strain, and d for a free crystal. Both change sign in the inverted crystal.", "The remaining notes are on the crystal's structure and ground state.", "r²SCAN puts Cu's and Ag's filled d levels too high, so such a compound's gap is typically 0.6 to 1.1 eV too narrow, and can close."], "caution": "Some of these results are doubtful; see the notes after them.", "values": {"largest_longitudinal_e_C_per_m2": 0.1, "largest_longitudinal_d_pC_per_N": 1.2, "largest_shear_d_pC_per_N": 7.1, "size_of_hydrostatic_d_pC_per_N": 0.0, "largest_longitudinal_g_mV_m_per_N": 8.3, "largest_thickness_coupling_k2_percent": 0.0, "largest_shear_thickness_coupling_k2_percent": 0.5, "largest_clamped_film_e31f_C_per_m2": 0.29, "largest_harvesting_figure_GPa": 0.55, "e_C_per_m2": {"e14": 0.29, "e25": 0.05, "e36": -0.09}, "d_pC_per_N": {"d14": 7.1, "d25": 1.2, "d36": -1.9}, "elastic_constants_GPa": {"C11": 112, "C12": 61.1, "C13": 67.1, "C22": 113, "C23": 55.2, "C33": 128, "C44": 40.7, "C55": 45.3, "C66": 45.0}}, "structure": {"cell": {"a": 4.21, "b": 6.059, "c": 12.557}, "sites": [["Y", "4a", 0.2272, 0.1862, 0.1233], ["Cu", "4a", 0.008, 0.3111, 0.6287], ["S", "4a", 0.2266, 0.1127, 0.7767], ["S", "4a", 0.2331, 0.5241, 0.9804]], "relaxed_in": "r²SCAN", "starting_structure": "a calculated one from the Materials Cloud three-dimensional crystals database, as copied in the data set Massive Atomic Diversity"}, "ground_state": {"method": "r²SCAN", "program": "dft", "energy_above_hull_meV_per_atom": 52, "magnetic_order": "none"}, "notes_on_the_results": {"notes": ["The longitudinal e is largest in size along (x, y, z) = (0.58, 0.58, 0.58), at +0.10 C/m². Of that, +0.27 comes from the electrons with the atoms held, and −0.17 from the atoms' shifts, to which the vibration at 208 cm⁻¹ (75% S, 15% Y and 10% Cu, by kinetic energy) gives −0.20.", "A plate's most nearly longitudinal thickness vibration has a coupling k² of under 0.1%, however the plate is cut. A shear thickness vibration's k² is up to 0.5%, with the normal along (x, y, z) = (0.69, 0.73, 0.00). Its motion is along (x, y, z) = (0.00, 0.00, 1.00), with an e of 0.17 C/m² in size and a stiffness at zero field of 42.9 GPa. The static permittivity along that normal is 16.5.", "In a film that its substrate holds in the plane, the transverse coefficient e₃₁,f, which is the charge on its faces for a stretch in the plane, is up to 0.29 C/m² in size, with the film's normal along a. With that normal, e₃₁,f is −0.29 C/m² for a stretch along (x, y, z) = (0.00, 0.71, −0.71), against +0.29 for one across that. Of the −0.29, −0.28 comes from the electrons with the atoms held, and −0.01 from the atoms' shifts. The harvesting figure e₃₁,f²/ε is up to 0.55 GPa, with the normal along a, where the film's relative permittivity is 17.3.", "In size, the largest longitudinal d is 1.2 pC/N, along (x, y, z) = (0.58, 0.58, 0.58). The largest voltage coefficient g of a plate with electrodes on its faces, which is d over the free crystal's permittivity, both along its normal, is 8.3 mV m/N, along (x, y, z) = (0.58, 0.58, 0.58). The largest shear coefficient of any cut is 7.1 pC/N in size, with the field along a, and the shear in the plane normal to the field. The crystal isn't polar, so an equal pressure on all sides gives no polarisation.", "The electrons' and the atoms' parts largely cancel, so e and the figures that follow from it are rough.", "The remaining notes are on the crystal's structure and ground state.", "The crystal lies 52 meV per atom above another structure of this formula, one from the Materials Project in space group Pnma."]}, "run_times": {"this_property": ["r²SCAN DFPT Γ-point phonons, permittivity and Born charges with their ground state (16 atoms, 72 k-points, further k-points of its own for the field's response): 85 s on 16 vCPUs (AMD EPYC).", "r²SCAN single point with Berry-phase polarisation (16 atoms, 144 k-points): 40 s on 4 vCPUs (AMD EPYC).", "r²SCAN single point with Berry-phase polarisation, 6 runs (16 atoms, 144 k-points): 16 to 18 s each on 16 vCPUs (AMD EPYC), summing to 1.7 min.", "Together these used 53 vCPU-minutes."]}}